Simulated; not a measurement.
{"material": "amorphous Al₆₂Hf₃₈ oxide", "family": "amorphous high-κ oxides", "design": {"base": "Al", "second": "Hf", "second_percent": 38, "third": null, "third_percent": 0, "fourth": null, "fourth_percent": 0, "nitrogen": 0}, "nominal_atomic_percent": {"Al": 23.05, "Hf": 14.13, "O": 62.83}, "method": "One cell of this glass, which learned potentials quenched from the melt and DFT then relaxed. One cell's values scatter about the glass's. Springs kept the hot anions from pairing. So fast a quench leaves more disorder than a real glass has, and the composition may really crystallise or unmix. VASP then calculated the cells in r²SCAN+rVV10 at one k-point, without spin. A cell counts as relaxed if no force is over 0.15 eV/Å. A learned potential proposes how the ions follow a strain or a field, and directions in which it slides are pinned. That can leave one cell's modulus a fifth too high. The moduli are Voigt's averages, an upper bound. Neighbours are counted within 1.32 times the cation's usual distance to its three nearest anions, and their means are over the cations. The mean bond length averages each kind of bond's median. The formation energy is from the elements' crystals and molecules, whose runs had their own cutoff and k-meshes, with no correction. The electrons' responses are plain r²SCAN's. The spectrum is of independent electrons on a finer mesh, with the empty bands raised by HSE06's shift. Tauc's line is fitted where α is 30,000 to 200,000 per cm, and no gap is given where it ends well below the cells' lowest transitions. The index is at 633 nm, from ε∞ in a finite field, with that spectrum's dispersion.", "check_against_measurements": {"summary": "Against measurements on dense films and bulk glasses of oxides and oxynitrides, this method's mean error, and its root-mean-square error in a change, were: density 1% low and 5% (45 cases); Young's modulus 18% low and 21% (29 cases); index 1% high and 3% (34 cases); dielectric constant κ 3% low and 37% (76 cases); Tauc gap 13% low and 23% (31 cases, and 1 with no value). Over amorphous materials of all sorts, they were 1% high and 2% for 50 bond lengths, and 1% high and 13% for 53 coordination numbers. No formation energy or thermal conductivity was compared.", "properties": {"density": {"bar": "met", "least_change_taken_as_resolved": "12%"}, "Young's modulus": {"bar": "missed, with an error in a change of 21% (23% among films), against a bar of 11% and 64% for predicting no change", "least_change_taken_as_resolved": "26%"}, "refractive index": {"bar": "missed, with an error in a change of 4.1% among films, against a bar of 3.5% and 19% for predicting no change", "least_change_taken_as_resolved": "7%"}, "dielectric constant κ": {"bar": "missed, with an error in a change of 37% (45% among films), against a bar of 15% and 90% for predicting no change", "least_change_taken_as_resolved": "57%"}, "Tauc gap": {"bar": "missed, with an error in a change of 23%, against a bar of 9% and 39% for predicting no change", "least_change_taken_as_resolved": "26%"}, "mean bond length": {"bar": "missed, with an error in a change of 2.7% among films, against a bar of 2% and 22% for predicting no change", "least_change_taken_as_resolved": "4%"}, "mean coordination number": {"bar": "missed, with an error in a change of 13% (15% among films), against a bar of 10% and 69% for predicting no change", "least_change_taken_as_resolved": "17%"}}}, "atoms_in_the_cell": {"Al": 22, "Hf": 14, "O": 61}, "density_g_per_cm3": 5.943, "youngs_modulus_gpa": 135.834, "mean_coordination": 5.194, "mean_bond_length_angstrom": 1.936, "formation_energy_ev_per_atom": -3.42, "bulk_modulus_gpa": 108.557, "shear_modulus_gpa": 52.59, "failures": [], "structure_from_the_learned_potential": {"cubic_cell_side_angstrom": 10.447, "positions_angstrom": {"Al": [[8.45, 2.157, 3.962], [0.038, 4.987, 0.64], [7.77, 3.504, 1.438], [2.508, 5.973, 2.278], [10.222, 4.817, 3.304], [10.21, 8.015, 3.012], [6.253, 4.877, 5.468], [6.332, 7.61, 9.192], [0.909, 1.353, 7.397], [8.567, 10.395, 8.396], [10.231, 9.046, 6.905], [7.143, 2.343, 6.692], [2.038, 2.878, 9.855], [6.213, 7.509, 6.577], [9.941, 3.959, 5.952], [8.022, 6.942, 4.288], [4.099, 6.116, 4.533], [6.596, 4.661, 9.715], [4.038, 0.185, 5.191], [2.234, 8.245, 4.098], [0.542, 0.307, 4.609], [5.746, 1.061, 2.682]], "Hf": [[2.761, 0.822, 2.248], [4.301, 8.466, 1.541], [9.212, 6.743, 8.562], [3.647, 5.961, 9.754], [7.868, 9.013, 1.256], [9.267, 3.219, 8.812], [3.9, 9.543, 8.396], [6.29, 1.451, 9.848], [4.067, 2.895, 7.669], [1.604, 5.96, 6.697], [2.351, 3.175, 4.867], [1.107, 8.423, 0.074], [7.58, 9.981, 4.598], [4.942, 3.896, 2.322]], "O": [[3.816, 7.232, 3.13], [8.467, 8.505, 3.375], [9.225, 4.388, 1.724], [0.829, 4.831, 4.967], [10.343, 4.909, 7.546], [6.867, 8.09, 5.092], [5.155, 6.205, 6.017], [5.577, 5.063, 3.841], [5.593, 0.134, 4.358], [0.04, 7.326, 6.843], [6.471, 4.617, 1.027], [8.302, 4.964, 9.324], [2.332, 2.076, 0.866], [0.542, 8.992, 4.328], [7.457, 1.525, 5.24], [5.701, 8.613, 7.835], [0.689, 2.573, 6.143], [0.1, 6.516, 10.184], [7.827, 5.546, 5.318], [2.962, 4.26, 6.546], [3.713, 9.583, 6.512], [7.289, 0.155, 2.476], [8.053, 2.601, 10.364], [9.489, 6.403, 3.463], [9.413, 3.536, 4.256], [2.22, 1.955, 8.359], [7.164, 2.744, 2.907], [0.452, 3.678, 9.95], [1.102, 4.891, 2.038], [9.389, 0.664, 4.007], [9.95, 8.761, 1.353], [2.028, 9.34, 9.048], [2.659, 7.022, 5.335], [5.572, 5.97, 9.207], [8.558, 3.327, 6.917], [5.83, 3.27, 8.923], [5.593, 2.169, 1.125], [5.782, 3.425, 6.365], [8.618, 9.751, 6.559], [4.606, 10.414, 1.763], [7.464, 6.952, 7.679], [1.387, 7.29, 2.846], [2.23, 9.538, 1.359], [7.826, 7.601, 10.122], [9.746, 8.926, 8.685], [3.545, 1.802, 5.899], [4.629, 0.955, 8.737], [9.931, 1.258, 8.463], [2.591, 6.634, 8.266], [7.331, 1.248, 8.02], [2.987, 9.861, 3.973], [4.68, 8.197, 9.987], [4.181, 2.171, 3.217], [3.264, 4.027, 9.265], [7.571, 10.255, 10.021], [3.772, 5.061, 1.242], [6.194, 8.086, 1.788], [0.846, 10.381, 6.38], [2.62, 7.104, 0.663], [3.146, 4.738, 3.719], [1.523, 1.574, 3.78]]}}, "structure_relaxed_by_dft": {"cubic_cell_side_angstrom": 10.436, "positions_angstrom": {"Al": [[8.445, 2.137, 3.932], [0.028, 4.988, 0.648], [7.751, 3.489, 1.424], [2.502, 5.973, 2.276], [10.203, 4.804, 3.302], [10.204, 8.006, 3.015], [6.25, 4.858, 5.452], [6.325, 7.609, 9.185], [0.904, 1.352, 7.4], [8.546, 10.382, 8.376], [10.228, 9.029, 6.88], [7.133, 2.329, 6.683], [2.059, 2.906, 9.847], [6.208, 7.491, 6.572], [9.923, 3.943, 5.944], [8.009, 6.937, 4.279], [4.089, 6.098, 4.533], [6.595, 4.654, 9.686], [4.027, 0.18, 5.187], [2.236, 8.233, 4.108], [0.544, 0.3, 4.609], [5.75, 1.078, 2.687]], "Hf": [[2.767, 0.831, 2.241], [4.296, 8.464, 1.558], [9.205, 6.758, 8.562], [3.654, 5.975, 9.755], [7.868, 9.008, 1.263], [9.285, 3.241, 8.804], [3.892, 9.528, 8.385], [6.282, 1.446, 9.833], [4.073, 2.887, 7.658], [1.601, 5.935, 6.7], [2.342, 3.169, 4.869], [1.109, 8.421, 0.081], [7.569, 9.97, 4.599], [4.931, 3.889, 2.303]], "O": [[3.815, 7.224, 3.138], [8.462, 8.5, 3.373], [9.204, 4.374, 1.722], [0.817, 4.826, 4.963], [10.342, 4.879, 7.544], [6.852, 8.078, 5.084], [5.152, 6.187, 6.011], [5.565, 5.046, 3.832], [5.587, 0.139, 4.364], [0.041, 7.307, 6.849], [6.452, 4.603, 1.008], [8.305, 4.969, 9.326], [2.372, 2.11, 0.87], [0.538, 8.968, 4.353], [7.468, 1.524, 5.227], [5.692, 8.602, 7.825], [0.688, 2.568, 6.139], [0.1, 6.516, 10.183], [7.822, 5.54, 5.311], [2.954, 4.253, 6.539], [3.703, 9.555, 6.498], [7.286, 0.164, 2.471], [8.043, 2.6, 10.336], [9.478, 6.396, 3.455], [9.404, 3.517, 4.247], [2.207, 1.972, 8.358], [7.142, 2.735, 2.9], [0.475, 3.693, 9.95], [1.093, 4.897, 2.043], [9.39, 0.65, 3.986], [9.944, 8.757, 1.36], [2.022, 9.34, 9.038], [2.652, 7.002, 5.338], [5.574, 5.97, 9.191], [8.541, 3.321, 6.919], [5.846, 3.26, 8.888], [5.584, 2.175, 1.117], [5.771, 3.406, 6.34], [8.614, 9.728, 6.532], [4.611, 10.411, 1.77], [7.461, 6.947, 7.675], [1.392, 7.296, 2.844], [2.22, 9.55, 1.357], [7.818, 7.606, 10.121], [9.731, 8.924, 8.667], [3.533, 1.787, 5.898], [4.609, 0.952, 8.726], [9.898, 1.266, 8.447], [2.567, 6.627, 8.278], [7.28, 1.198, 7.982], [2.985, 9.846, 3.961], [4.674, 8.191, 9.986], [4.188, 2.171, 3.221], [3.296, 4.036, 9.249], [7.564, 10.249, 10.013], [3.752, 5.063, 1.231], [6.188, 8.085, 1.803], [0.846, 10.376, 6.379], [2.621, 7.115, 0.675], [3.132, 4.735, 3.711], [1.528, 1.563, 3.78]]}}, "run_times": ["melt and quench on the learned potential PET-MAD-S 1.6 (with VASP's single points, to correct its pressure), 2 runs (97 atoms): 5,755 to 5,774 s each on 4 vCPUs (Intel Xeon).", "r²SCAN+rVV10 relaxation in VASP, 6 runs (97 to 102 atoms): 198 to 741 s each on 16 vCPUs (AMD EPYC, Intel Xeon).", "r²SCAN response to a field in VASP, 4 runs (97 to 102 atoms): 584 to 1,551 s each on 16 vCPUs (AMD EPYC, Intel Xeon).", "r²SCAN+rVV10 force constants in VASP, 4 runs (97 to 102 atoms): 416 to 525 s each on 16 vCPUs (AMD EPYC, Intel Xeon).", "r²SCAN+rVV10 elastic constants in VASP, 6 runs (97 to 102 atoms): 603 to 1,373 s each on 16 vCPUs (AMD EPYC, Intel Xeon).", "HSE06 levels in VASP, 4 runs (97 to 102 atoms): 119 to 205 s each on 16 vCPUs (AMD EPYC).", "r²SCAN optical spectrum in VASP, 4 runs (97 to 102 atoms): 352 to 506 s each on 16 vCPUs (AMD EPYC, Intel Xeon).", "melt and quench on the learned potential PET-MAD-S 1.6, 4 runs (97 to 102 atoms): 4,999 to 9,044 s each on 4 vCPUs (AMD EPYC)."]}